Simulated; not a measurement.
{"formula": "RbLiTcBr6", "space_group": "P-31c", "property": "effective masses", "method": {"name": "r²SCAN+rVV10 without spin–orbit coupling or phonons, as the bare bands' conductivity masses, averaged over each edge's carriers at 300 K", "program": "The DFT code and BoltzTraP2 26.3.1"}, "notes": ["A carrier's mass is the harmonic mean over directions.", "The distance to the next band is the least at one k-point, among the states within 0.1 eV of the edge.", "The masses are averaged over magnetic domains.", "The moments are held in their order, which a real crystal may have lost at 300 K. Another order, even of nearly the same energy, can halve or double a heavy mass.", "The remaining notes are on the crystal's structure and ground state.", "Without a U, the gap in r²SCAN+rVV10 of a compound with moments on an open d shell can be several times too narrow.", "r²SCAN+rVV10 can choose the wrong magnetic order, or give one to a crystal that really has none."], "caution": "Some of these results are doubtful; see the notes after them.", "values": {"electron_mass_mₑ": 9.3, "electron_masses_by_direction_mₑ": {"in the ab plane": 6.8, "along c": 37}, "electron_density_of_states_mass_mₑ": 8.8, "effective_density_of_conduction_states_at_300_K_per_cm3": 6.5e+20, "distance_to_the_next_conduction_band_of_its_spin_eV": 0.0, "hole_mass_mₑ": 27, "hole_masses_by_direction_mₑ": {"in the ab plane": 24, "along c": 38}, "hole_density_of_states_mass_mₑ": 8.7, "effective_density_of_valence_states_at_300_K_per_cm3": 6.5e+20, "distance_to_the_next_valence_band_of_its_spin_eV": 0.0}, "structure": {"cell": {"a": 6.733, "c": 15.089}, "sites": [["Rb", "2b", 0, 0, 0], ["Li", "2c", "1/3", "2/3", 0.25], ["Tc", "2d", "2/3", "1/3", 0.25], ["Br", "12i", 0.0184, 0.3729, 0.6531]], "relaxed_in": "r²SCAN+rVV10", "starting_structure": "a calculated one from the Alexandria database"}, "ground_state": {"method": "r²SCAN+rVV10", "program": "dft", "energy_above_hull_meV_per_atom": 70, "magnetic_order": "antiferromagnetic"}, "notes_on_the_results": {"notes": ["The magnetic cell is twice as large as the crystal's primitive cell. That folds the bands, so the next band can be the same one, brought from another wavevector."], "on_the_method": {"known_error": "We have no test on magnets or on bands as narrow as its electrons' and holes', whose masses depend strongly on the functional, and whose real carriers often hop as small polarons."}}, "run_times": {"this_property": ["r²SCAN+rVV10 single point with band energies, 6 runs (36 atoms, 54 k-points, spin-polarised): from 68 s (bands at 91 k-points) to 6.2 min (bands at 160 k-points) on 16 vCPUs, summing to 19 min.", "BoltzTraP2, band interpolation and Boltzmann transport (36 atoms, 44 bands, 83 irreducible k-points): 8 s on 4 vCPUs (AMD EPYC).", "Together these used 5.2 vCPU-hours."]}}